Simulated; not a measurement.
{"material": "amorphous SiO₂/largely crystalline HfO₂ with an oxide layer of 75% Ca and 25% Sc", "family": "dipole layers between amorphous silica and largely crystalline hafnia", "design": {"dopant": "Ca", "codopant": "Sc", "share": 25}, "added_cations_1e14_per_cm2": {"Ca": 5.44, "Sc": 1.81}, "method": "Learned potentials made this structure. NEP89 quenched the two films, and PET-MAD relaxed them, and then, with every mass set to 25 u, melted the middle of the stack at 5000 K, held it at 3200 K for 4.5 ps, cooled it to 1400 K in 9 ps and then to 100 K, and relaxed it. r²SCAN at 500 eV (PAW, Γ point, dipole correction) then relaxed it for up to 12 steps, towards 0.12 eV/Å. Atoms tagged 0 stayed where the potentials put them, and those tagged 2 moved as one body. The undoped stacks' and crystalline oxides' values were calculated beforehand in the DFT code, with the same PAW files. A threshold shift is the vacuum step of a blank, which is the same stack with a layer of HfO₂, less this stack's.", "check_against_measurements": "This method missed its check: for six elements, differences between mean shifts were 0.32 V off, where 0.25 was allowed and predicting no change gives 0.44. That supports a large change's direction, and not its size. The other quantities are unchecked. No measured shift was compared for Ca. Measured with Sc alone, in other stacks: −0.05 V for a whole film of its oxide, with fixed charge taken out (Adachi et al., ECS Transactions 11(4), 157, 2007).", "limits": "There is no silicon channel, gate metal or fixed charge, and the layer was put at the interface by hand. The potentials have no explicit long-range electrostatics. PET-MAD's energies favour large dipoles more than r²SCAN's do, so it probably exaggerates differences between layers. The slab's free faces can set its gap. The melt's height is fixed by an assumed volume for each oxide, which the added thickness mostly repeats.", "note": "This is one small glass. Its step scatters from glass to glass by 0.6 to 1.2 V, depending on the layer, so only the mean of many is a prediction. A state's shares are as the DFT code divides it among the atoms, and another division would give other shares.", "zero_of_the_shifts": "The blank only adds HfO₂ to HfO₂, which should shift nothing, yet its vacuum step lies 0.26 ± 0.05 V from that of the stack with no layer, for an unknown cause. So the zero of these shifts is unsure by about that much, and those from the blank were mostly more negative than the measured ones.", "threshold_shift_of_all_cells_V": {"mean": -0.64, "standard_error": 0.078, "cells": 128, "mean_from_the_stack_with_no_layer": -0.376}, "r2SCAN": {"vacuum_step_hafnia_less_silica_eV": -0.958, "slab_gap_eV": 4.411, "highest_filled_state_shares": {"O": 0.95, "Si": 0.0, "Hf": 0.04, "Ca": 0.0, "Sc": 0.0}, "lowest_empty_state_shares": {"O": 0.61, "Si": 0.04, "Hf": 0.19, "Ca": 0.14, "Sc": 0.03}, "threshold_shift_V": -0.097, "largest_force_left_eV_per_angstrom": 0.081, "dopants": {"Ca": {"effective_coordination_number": 4.29, "oxygen_bond_angstrom": 2.283, "share_of_its_oxygens_on_Si": 0.55, "share_of_its_oxygens_on_Hf": 0.45}, "Sc": {"effective_coordination_number": 4.63, "oxygen_bond_angstrom": 2.019, "share_of_its_oxygens_on_Si": 0.2, "share_of_its_oxygens_on_Hf": 0.8}}, "Si_O_Si_bridges": 44, "oxygens_on_one_Si": 8, "O_O_bonds": 0}, "structure_from_the_learned_potentials": {"cell_angstrom": [10.5, 10.5, 29.0], "elements": "O Si O O O Si Si Si Si O O Si O O Si O O Si O O O Si O O O O O Si Si Si O O O O O Si O Si O Si O O O Si Si O O O Si Si O O Si O Si O O O O O O Si O O Si O O O O O O Si Hf O O Hf O Hf O Hf O O Hf O Hf O O O O O Hf Hf Hf O O Hf O O O Hf O Hf O Hf O O O O Hf Hf Hf Hf O Hf O O O Hf O O O O O Hf O Hf O O O O Hf O O O O Hf O O O O O Hf O O O O Ca O O O O O Ca Ca Ca Ca O Sc Ca O Sc", "tags": "00010110100001111010110111100011010001011100000110011110100001100101011122221121112222111111222122112222111122111222211221212211111221112122221111111111111111111", "positions_angstrom": [[9.705, 2.914, 5.434], [5.353, 4.503, 6.845], [2.316, 9.972, 5.959], [6.24, 3.495, 10.71], [0.91, 6.389, 7.774], [9.343, 6.335, 11.969], [6.756, 9.629, 11.063], [0.956, 6.766, 6.175], [1.686, 7.194, 11.823], [6.154, 0.969, 8.04], [7.594, 1.298, 5.872], [10.492, 2.656, 8.584], [0.578, 3.699, 7.489], [7.592, 8.621, 10.166], [4.936, 2.625, 11.234], [1.659, 7.303, 10.21], [2.203, 10.161, 10.398], [9.18, 1.547, 6.21], [5.424, 10.022, 10.21], [6.654, 5.392, 6.465], [1.266, 3.426, 11.743], [2.565, 8.789, 14.251], [1.204, 1.643, 8.962], [9.489, 2.151, 12.073], [8.089, 6.844, 12.828], [5.038, 1.647, 12.483], [9.551, 4.744, 12.223], [7.882, 5.614, 7.471], [3.874, 9.891, 6.495], [2.011, 6.292, 8.96], [0.17, 7.15, 12.427], [6.454, 6.173, 10.177], [5.508, 2.968, 6.328], [2.51, 8.34, 12.629], [10.183, 0.298, 5.861], [0.75, 9.684, 6.424], [4.953, 0.424, 5.792], [7.734, 7.102, 9.725], [9.308, 1.839, 7.809], [2.432, 4.438, 11.252], [10.12, 0.095, 10.417], [3.845, 3.784, 11.52], [0.666, 5.363, 5.352], [6.073, 1.426, 6.474], [3.725, 6.947, 6.658], [9.153, 5.271, 6.626], [5.13, 4.514, 8.466], [2.193, 4.85, 9.688], [10.171, 3.453, 11.455], [10.303, 4.247, 6.167], [4.221, 5.457, 6.2], [9.929, 3.46, 9.865], [1.015, 0.074, 9.464], [9.568, 10.404, 13.174], [6.322, 4.641, 9.582], [3.804, 10.355, 8.059], [7.691, 0.379, 11.431], [2.442, 7.147, 5.722], [4.506, 8.368, 6.42], [0.769, 9.697, 8.057], [0.193, 8.203, 5.958], [6.64, 7.521, 13.346], [6.277, 8.901, 12.447], [7.91, 7.113, 8.121], [4.909, 0.551, 9.009], [3.309, 10.212, 14.207], [7.689, 4.542, 8.692], [4.385, 1.79, 9.905], [3.37, 6.848, 8.254], [1.038, 9.005, 14.784], [9.098, 6.547, 10.394], [9.297, 0.573, 11.721], [0.908, 6.552, 23.209], [0.9, 2.55, 21.641], [0.908, 5.075, 21.826], [4.406, 1.298, 23.222], [4.158, 0.963, 17.79], [9.828, 10.103, 18.056], [2.658, 5.401, 23.642], [0.92, 2.185, 19.513], [1.028, 0.789, 17.986], [9.604, 6.459, 19.78], [6.155, 3.961, 22.115], [6.158, 0.15, 23.648], [0.904, 1.295, 23.221], [7.904, 10.328, 21.827], [6.16, 0.319, 16.1], [2.585, 3.664, 19.908], [9.714, 8.974, 19.915], [4.405, 3.662, 18.032], [6.124, 4.955, 18.113], [4.4, 2.26, 19.451], [7.906, 6.551, 23.212], [4.402, 7.799, 21.634], [0.906, 10.33, 21.82], [9.59, 5.046, 18.336], [2.655, 2.592, 23.596], [7.901, 2.551, 21.636], [9.708, 3.698, 19.974], [0.923, 7.525, 19.57], [6.158, 7.841, 23.589], [7.905, 1.3, 23.22], [4.407, 10.326, 21.833], [2.656, 3.959, 22.12], [9.445, 1.2, 19.3], [0.877, 8.7, 17.872], [2.678, 1.166, 19.873], [7.944, 3.732, 18.045], [6.156, 9.213, 22.117], [9.655, 9.216, 22.106], [5.948, 10.164, 17.938], [0.92, 3.711, 15.951], [5.528, 6.428, 13.393], [4.406, 6.546, 23.217], [2.65, 7.844, 23.587], [9.648, 2.595, 23.598], [7.902, 7.801, 21.627], [2.769, 4.987, 18.334], [3.082, 7.61, 15.181], [9.657, 5.406, 23.64], [4.405, 5.075, 21.826], [6.182, 4.954, 16.165], [9.656, 7.846, 23.577], [4.45, 7.571, 19.495], [4.402, 2.547, 21.636], [2.654, 9.212, 22.112], [6.129, 8.962, 19.954], [4.358, 8.912, 17.98], [2.478, 4.842, 16.125], [2.715, 6.413, 19.794], [7.879, 7.707, 19.45], [9.657, 0.151, 23.637], [6.156, 5.4, 23.64], [0.938, 6.038, 18.086], [4.35, 6.183, 17.879], [7.875, 2.468, 19.574], [2.651, 0.149, 23.64], [8.052, 6.331, 17.795], [7.905, 5.078, 21.824], [0.908, 7.8, 21.623], [6.153, 2.592, 23.591], [9.654, 3.963, 22.121], [6.127, 3.666, 19.979], [6.214, 6.461, 19.572], [7.111, 8.035, 14.807], [0.819, 3.476, 17.901], [4.414, 5.888, 15.199], [2.366, 5.764, 12.192], [6.298, 1.218, 19.217], [7.866, 9.229, 18.006], [9.46, 0.082, 16.117], [1.245, 2.074, 14.957], [7.688, 10.133, 14.705], [3.697, 10.336, 11.902], [1.1, 7.138, 16.118], [7.917, 6.008, 15.484], [2.611, 8.906, 19.997], [2.669, 10.189, 18.446], [4.324, 1.28, 15.4], [9.962, 5.067, 16.015], [0.299, 0.328, 14.718]]}, "structure_after_r2SCAN": {"cell_angstrom": [10.5, 10.5, 29.0], "elements": "O Si O O O Si Si Si Si O O Si O O Si O O Si O O O Si O O O O O Si Si Si O O O O O Si O Si O Si O O O Si Si O O O Si Si O O Si O Si O O O O O O Si O O Si O O O O O O Si Hf O O Hf O Hf O Hf O O Hf O Hf O O O O O Hf Hf Hf O O Hf O O O Hf O Hf O Hf O O O O Hf Hf Hf Hf O Hf O O O Hf O O O O O Hf O Hf O O O O Hf O O O O Hf O O O O O Hf O O O O Ca O O O O O Ca Ca Ca Ca O Sc Ca O Sc", "tags": "00010110100001111010110111100011010001011100000110011110100001100101011122221121112222111111222122112222111122111222211221212211111221112122221111111111111111111", "positions_angstrom": [[9.705, 2.914, 5.434], [5.353, 4.503, 6.845], [2.316, 9.972, 5.959], [6.233, 3.505, 10.72], [0.91, 6.389, 7.774], [9.324, 6.275, 11.949], [6.732, 9.617, 10.981], [0.956, 6.766, 6.175], [1.656, 7.17, 11.808], [6.154, 0.969, 8.04], [7.594, 1.298, 5.872], [10.492, 2.656, 8.584], [0.578, 3.699, 7.489], [7.634, 8.607, 10.158], [4.942, 2.628, 11.258], [1.613, 7.28, 10.201], [2.13, 10.164, 10.421], [9.18, 1.547, 6.21], [5.376, 9.947, 10.153], [6.654, 5.392, 6.465], [1.255, 3.386, 11.706], [2.596, 8.743, 14.18], [1.204, 1.643, 8.962], [9.477, 2.078, 12.049], [8.016, 6.749, 12.748], [5.02, 1.67, 12.523], [9.536, 4.684, 12.218], [7.882, 5.614, 7.471], [3.874, 9.891, 6.495], [2.011, 6.292, 8.96], [0.143, 7.09, 12.448], [6.464, 6.178, 10.165], [5.508, 2.968, 6.328], [2.508, 8.327, 12.541], [10.183, 0.298, 5.861], [0.75, 9.684, 6.424], [4.953, 0.424, 5.792], [7.758, 7.086, 9.72], [9.308, 1.839, 7.809], [2.414, 4.414, 11.23], [10.033, 0.108, 10.285], [3.828, 3.772, 11.517], [0.666, 5.363, 5.352], [6.073, 1.426, 6.474], [3.725, 6.947, 6.658], [9.153, 5.271, 6.626], [5.13, 4.514, 8.466], [2.194, 4.841, 9.672], [10.156, 3.393, 11.445], [10.303, 4.247, 6.167], [4.221, 5.457, 6.2], [9.906, 3.445, 9.86], [0.98, 0.076, 9.446], [9.37, 10.188, 12.936], [6.321, 4.643, 9.583], [3.804, 10.355, 8.059], [7.579, 0.458, 11.23], [2.442, 7.147, 5.722], [4.506, 8.368, 6.42], [0.769, 9.697, 8.057], [0.193, 8.203, 5.958], [6.501, 7.401, 13.17], [6.308, 8.896, 12.388], [7.91, 7.113, 8.121], [4.909, 0.551, 9.009], [3.451, 10.095, 14.156], [7.689, 4.542, 8.692], [4.405, 1.766, 9.94], [3.37, 6.848, 8.254], [1.058, 9.004, 14.64], [9.121, 6.502, 10.37], [9.185, 0.538, 11.58], [0.678, 6.26, 22.767], [0.67, 2.258, 21.199], [0.678, 4.783, 21.384], [4.176, 1.006, 22.78], [3.976, 0.665, 17.418], [9.599, 9.818, 17.696], [2.428, 5.109, 23.2], [0.704, 1.907, 19.069], [0.808, 0.503, 17.56], [9.37, 6.166, 19.324], [5.926, 3.669, 21.673], [5.928, -0.142, 23.206], [0.674, 1.003, 22.779], [7.674, 10.036, 21.385], [6.102, 0.232, 15.866], [2.363, 3.376, 19.458], [9.486, 8.675, 19.507], [4.166, 3.33, 17.552], [5.903, 4.652, 17.687], [4.167, 1.973, 19.032], [7.677, 6.259, 22.77], [4.173, 7.507, 21.192], [0.676, 10.038, 21.378], [9.362, 4.753, 17.893], [2.425, 2.3, 23.154], [7.671, 2.259, 21.194], [9.486, 3.42, 19.526], [0.701, 7.228, 19.133], [5.929, 7.549, 23.147], [7.676, 1.008, 22.778], [4.177, 10.034, 21.391], [2.426, 3.668, 21.678], [9.232, 0.919, 18.913], [0.618, 8.407, 17.456], [2.448, 0.876, 19.442], [7.732, 3.41, 17.585], [5.926, 8.921, 21.675], [9.425, 8.924, 21.664], [5.745, 9.879, 17.595], [0.702, 3.536, 15.502], [5.368, 6.346, 12.992], [4.177, 6.254, 22.775], [2.42, 7.552, 23.145], [9.419, 2.304, 23.156], [7.672, 7.509, 21.185], [2.551, 4.704, 17.885], [2.97, 7.445, 15.012], [9.427, 5.114, 23.198], [4.176, 4.783, 21.384], [5.91, 4.568, 15.718], [9.427, 7.554, 23.135], [4.223, 7.275, 19.057], [4.173, 2.255, 21.194], [2.425, 8.92, 21.67], [5.903, 8.666, 19.525], [4.158, 8.621, 17.562], [2.28, 4.632, 15.668], [2.496, 6.112, 19.35], [7.645, 7.392, 19.021], [9.428, -0.14, 23.195], [5.926, 5.108, 23.198], [0.721, 5.754, 17.641], [4.153, 5.875, 17.449], [7.656, 2.176, 19.14], [2.422, -0.143, 23.198], [7.77, 5.992, 17.374], [7.676, 4.786, 21.382], [0.678, 7.508, 21.181], [5.923, 2.3, 23.149], [9.424, 3.671, 21.679], [5.899, 3.397, 19.518], [5.98, 6.162, 19.159], [6.84, 7.777, 14.695], [0.614, 3.198, 17.434], [4.211, 5.664, 14.78], [2.323, 5.729, 12.185], [6.078, 0.921, 18.883], [7.656, 8.918, 17.606], [9.21, -0.123, 15.804], [0.98, 1.923, 14.498], [7.481, 9.888, 14.469], [3.668, 10.334, 11.873], [0.878, 6.938, 15.684], [7.665, 5.644, 15.09], [2.377, 8.611, 19.548], [2.455, 9.902, 17.995], [4.404, 1.38, 15.19], [9.72, 4.847, 15.605], [0.086, 0.182, 14.476]]}, "run_times": ["melt and quench of 2 cells with the learned potential PET-MAD, 64 runs (161 atoms): 2,062 to 7,058 s each on 4 vCPUs (AMD EPYC, Intel Xeon).", "r²SCAN relaxation, 128 runs (161 atoms): 92 to 856 s each on 16 vCPUs (AMD EPYC, Intel Xeon).", "HSE06 single point, 4 runs (161 atoms): 427 to 442 s each on 16 vCPUs (AMD EPYC)."]}